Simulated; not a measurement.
{"formula": "InNbO4", "space_group": "P2/c", "property": "point defect", "of": {"defect": "F on O's site", "site": ["O", "4g", 0.2403, 0.1188, 0.5985]}, "method": {"name": "HSE06 supercell at one k-point, with the atoms relaxed from where r²SCAN left them after a search in PBEsol, and corrected for its size, with r²SCAN's changes of energy in a larger supercell of 240 atoms", "program": "VASP 6.6.1, with our DFT code for the band gap and the permittivities, and pydefect 0.10.1 for the correction", "known_error": "Twenty donors' levels were 0.13 eV from measured ones on average, but the eight deeper than 0.1 eV were 0.3 off and the worst 1.2; those tests had no larger supercell and no relaxation in the hybrid."}, "notes": ["Only the nearest neighbours are listed, so longer bonds may be left out. An element's sites are numbered in the order in which the structure lists them.", "In such a compound of Nb, HSE06's gap may be too wide as well as too narrow, and the levels' depths err with it.", "The remaining notes are on the crystal's structure and ground state.", "In a wide-gap oxide of Ti, V, Nb, Ta, Mo or W, the gap in r²SCAN is typically 0 to 15% below the measured edge of absorption, by our tests."], "caution": "Some of these results are doubtful; see the notes after them.", "values": {"host_band_gap_eV": 4.87, "stable_charges": [1, 0], "further_charges_may_be_stable": true, "transition_levels": [{"charges": "+1/0", "above_valence_band_eV": 4.06, "below_conduction_band_eV": 0.81}], "capture_of_a_carrier": {"charge_before": 0, "captures": "hole", "zero_phonon_line_eV": 4.06, "relaxation_energy_eV": 1.01, "mean_phonon_energy_meV": 78, "huang_rhys_factor": 13.0, "classical_barrier_to_nonradiative_capture_eV": 2.31, "emission_peak_if_radiative_eV": 3.05, "emission_width_at_300_K_eV": 0.69}}, "structure": {"cell": {"a": 4.858, "b": 5.798, "c": 5.153, "beta": 91.02}, "sites": [["In", "2e", 0, 0.1811, 0.25], ["Nb", "2f", 0.5, 0.6782, 0.25], ["O", "4g", 0.2403, 0.1188, 0.5985], ["O", "4g", 0.2851, 0.3974, 0.0615]], "relaxed_in": "r²SCAN", "starting_structure": "a measured one from the Crystallography Open Database"}, "ground_state": {"method": "r²SCAN", "program": "our DFT code", "energy_above_hull_meV_per_atom": 0, "magnetic_order": "none"}, "notes_on_the_results": {"notes": ["Charges from +1 to −1 were calculated, in a supercell of 96 atoms whose images lie 11.3 Å apart. There, at one mean-value k-point, away from Γ, VASP relaxed 22 defect structures with PBEsol, and then, with r²SCAN, the best at each charge that the defect held. A relaxation stops, often at its first step in the second functional, once it is predicted to gain under 4 meV more in the first or 8 meV in the second, and that gain is counted. One that runs out of steps may have up to 50 meV left. The size correction (after Kumagai and Oba) uses a static permittivity of 16 to 26 by axis. Each of two sites of O had its own search through the charges. The numbers here are for the site O1, on which the defect costs least in r²SCAN, to within 0.05 eV, at a charge of 0.", "VASP then relaxed the perfect cell and two of the defect's structures in HSE06, on the same lattice. The perfect cell's atoms moved by up to 0.02 Å, which gained 0.12 eV, and the defect's structures were given the same moves beforehand. The valence-band top is the perfect cell's highest level, moved by r²SCAN's step from its k-point to the true top. The gap of 4.87 eV is HSE06's by our DFT code on r²SCAN's structure, plus the 0.07 eV by which relaxing widened it at the cell's k-point.", "With r²SCAN, VASP also relaxed the states that are stable or nearly so in a larger supercell, of 240 atoms whose images lie 15.5 Å apart, and corrected them likewise. That changed their energies by 0.00 eV at +1 and −0.03 eV at 0. HSE06 wasn't run in that cell, and its energies at those charges are given the same changes.", "As the Fermi level rises through the gap, the defect's charge goes from +1 to 0. (+1/0) lies 4.06 eV above the valence-band top and 0.81 eV below the conduction-band bottom. No negative state was found to be stable in the gap (but no starting structure put a second electron into the first one's distortion).", "Counting from the valence-band top, the study from r²SCAN's energies, in HSE06's gap of 4.80 eV on r²SCAN's structure, has (+1/0) at 3.89 eV. That study's energy at a charge of 0 isn't plain r²SCAN's, whose self-interaction tends to spread a carrier. The trapped electron's energy is taken from its orbital, as calculated in the same structure without that carrier.", "At a charge of +1, it has 1 Nb at 2.12 Å and 2 In at 2.24 to 2.37 Å, where O had 1 Nb at 1.87 Å and 2 In at 2.16 to 2.25 Å. At a charge of 0, with one unpaired electron and 87% of the atoms' spin on one Nb, it has 1 Nb at 2.16 Å and 2 In at 2.18 to 2.30 Å, where O had 1 Nb at 1.87 Å and 2 In at 2.16 to 2.25 Å.", "The defect's own relaxation in HSE06 gained 0.02 eV at +1 and 0.01 eV at 0. With self-interaction taken out, the study in r²SCAN traps an electron 0.92 eV from the conduction-band bottom, at a charge of 0. Methods can differ by half an eV or more on such a carrier, even on one structure.", "At a charge of 0 the defect can capture a hole from the valence-band top, which frees 4.06 eV. The atoms then move, by 1.8 amu^½ Å in mass-weighted distance, and give 1.01 eV to phonons, so the emission peaks at 3.05 eV. Of that relaxation, 0.30 eV is the correction for the cell's size, mostly for the ions' polarisation beyond it. The motion and its forces are only those within the cell. By the forces that set off that motion, the phonons' mean energy is 78 meV, and so the Huang–Rhys factor is 13. That makes the band 0.66 eV wide at half its height in the cold, and 0.69 eV at 300 K. The two states' parabolas cross 2.3 eV up, which is the classical barrier to capture without light. Any error in HSE06's gap passes into these energies. Stiff modes rule the phonons' mean energy, so the Huang–Rhys factor is a lower bound. In our one test, HSE06 put the emission of C in GaN 0.6 eV too low.", "At a charge of −1 the extra electrons spread widely from each of the search's usual starting structures that settled in PBEsol, whose conduction band lies too low. A DX centre isn't ruled out.", "The levels on the other site are only for information, and are from r²SCAN's energies in the first supercell, counted from HSE06's valence-band top. On O2 it costs 0.06 eV less in mid-gap, and has (+1/0) at 4.10 eV."]}, "run_times": {"this_property": ["Our DFT code, r²SCAN single point (12 atoms, 72 k-points): 4 s on 4 vCPUs (AMD EPYC 9R45).", "Our DFT code, HSE06 single point with band energies (12 atoms, 36 k-points, bands at 12 k-points): 70 s on 16 vCPUs (AMD EPYC).", "Our DFT code, r²SCAN single point with band energies (12 atoms, 128 k-points, bands at 4 k-points): 10 s on 4 vCPUs (AMD EPYC).", "Our DFT code, r²SCAN DFPT Γ-point phonons, permittivity and Born charges with their ground state (12 atoms, 72 k-points, further k-points of its own for the field's response): 79 s on 4 vCPUs (Intel Xeon Platinum 8375C).", "pydefect, finite-size charge corrections, 37 runs: 2 to 4 s each on 4 vCPUs, summing to 95 s.", "Its runs, timed or not, include those on the perfect crystal, and the semilocal search for the defect's structures."]}}